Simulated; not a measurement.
{"formula": "Cu3AsS4", "space_group": "Pmn2_1", "property": "lattice thermal conductivity", "of": {"temperature_K": 600}, "method": {"name": "the phonons' Boltzmann equation with three-phonon, four-phonon and isotope scattering, and wave-like tunnelling between branches, on forces from r²SCAN", "program": "The DFT code, phono3py 4.13 and FourPhonon 1.3, with our own scripts for the force constants", "known_error": "In our tests near 300 K, some in PBEsol, crystals that were too anharmonic for this method or had imaginary modes came out at 0.3 to 4 times the measured value."}, "notes": ["An element's sites are numbered in the order in which the structure lists them.", "Wavevectors q are in the reciprocal axes of the conventional cell.", "The remaining notes are on the crystal's structure and ground state.", "r²SCAN puts Cu's and Ag's filled d levels too high, so such a compound's gap is typically 0.6 to 1.1 eV too narrow, and can close."], "caution": "Some of these results are doubtful; see the notes after them.", "structure": {"cell": {"a": 7.373, "b": 6.407, "c": 6.127}, "sites": [["Cu", "2a", 0, 0.1595, 0], ["Cu", "4b", 0.2494, 0.3285, 0.5047], ["As", "2a", 0, 0.83, 0.498], ["S", "2a", 0, 0.1575, 0.3719], ["S", "2a", 0, 0.8268, 0.8646], ["S", "4b", 0.2489, 0.6626, 0.3747]], "relaxed_in": "r²SCAN", "starting_structure": "a measured one from the Crystallography Open Database"}, "values": {"conductivity_W_per_m_K": null}, "ground_state": {"method": "r²SCAN", "program": "dft", "energy_above_hull_meV_per_atom": 24, "magnetic_order": "none"}, "notes_on_the_results": {"notes": ["The conductivity isn't settled, since in displacements as large as thermal motion's at 600 K the cubic forces are 33.7% of the harmonic ones, and we trust force constants of the lattice at rest only up to 30%. The fitted force constants give no imaginary phonon.", "Its phonons' widths are on average 8.1% of their frequencies, where we trust this perturbation theory only up to 8%. The solution itself came to 2.15 W/(m K), as a mean over directions. That and the figures below may be far off, and count as no values. In our tests, crystals that were too anharmonic mostly came out at 0.4 to 0.9 times their measured conductivities, but CuI at 4 times. The force constants were fitted to the forces in 86 randomly displaced supercells, without the long-range forces of Born charges, for which the crystal's gap in r²SCAN is too narrow.", "By direction, the solution came to 2.10 W/(m K) along a, 1.97 along b and 2.37 along c.", "The heat capacity is 2.24 MJ/(m³ K). In displacements as large as classical thermal motion's, the cubic forces are 34% of the harmonic ones. The strongest bonds set that figure, which says little of a loosely held atom. Over all the modes, most of which carry little heat, the phonons' widths are on average 8.1% of their frequencies. Four-phonon collisions make 21% of the scattering of those that carry the heat.", "Half of the heat is carried by phonons below 40 cm⁻¹, and nine tenths below 70, in a spectrum that reaches 360 and whose widest gap runs from 174 to 241. Half is carried by free paths of over 43 nm, in modes that hold 0.39% of the heat capacity. Half is carried by phonons that are faster than 2.5 km/s, and half by those that live longer than 13 ps. These medians follow whichever modes still carry the heat, so more scattering can raise them.", "By frequency, in steps of 20 cm⁻¹ from zero, the shares of the heat are 12, 41, 31, 9, 2 and 2%, with 4% above 120. By branch, counted from the lowest at each wavevector, the first 6 carry 33, 31, 24, 2, 1 and 0%, and the other 42 together 8%.", "These are the 8 modes with the largest shares of the heat on this mesh of 441 wavevectors, each with its number of equivalent wavevectors, its frequency, speed and lifetime, and their joint share: branch 3 at q = (0, 0, 1/9), ×2, 36 cm⁻¹, 5.9 km/s, 27 ps, 5.1%; branch 3 at q = (1/7, 0, 0), ×2, 34 cm⁻¹, 5.0 km/s, 24 ps, 3.7%; branch 3 at q = (0, 1/7, 0), ×2, 40 cm⁻¹, 5.1 km/s, 19 ps, 3.6%; branch 3 at q = (1/7, 0, 1/9), ×4, 46 cm⁻¹, 5.0 km/s, 12 ps, 3.0%; branch 1 at q = (0, 0, 1/9), ×2, 15 cm⁻¹, 2.4 km/s, 87 ps, 2.9%; branch 2 at q = (1/7, 0, 0), ×2, 17 cm⁻¹, 2.6 km/s, 61 ps, 2.5%; branch 1 at q = (0, 1/7, 0), ×2, 19 cm⁻¹, 2.5 km/s, 53 ps, 2.5%; branch 2 at q = (1/7, 1/7, 1/9), ×8, 35 cm⁻¹, 2.9 km/s, 15 ps, 2.5%. The modes nearest Γ also stand for the longer waves that the mesh misses, so their shares, and those of the lowest frequencies, depend on the mesh. The four-phonon rates are sampled at random, so the lifetime and share of a mode that is scattered mostly that way can be far off.", "It would be 26% higher without four-phonon scattering, the same with one isotope of each element, and the same by relaxation times, which treat every collision as resisting the flow. Tunnelling between modes gives 11% of it, or 0.24 W/(m K), which is left out of the shares of the heat above. Our own correction for the longest sound waves, which phono3py's mesh samples poorly, gives 17% of the conductivity. In grains of 100 nm, whose walls scatter every phonon, it is 1.47 W/(m K), or 68% as much. Of the heat in those grains, tunnelling aside, half is carried below 46 cm⁻¹ and nine tenths below 94, and the lowest three branches carry 83%. With the bulk crystal's tunnelling, the conductivity within such a grain is 1.47 W/(m K) along a, 1.36 along b and 1.59 along c. Tunnelling isn't calculated again for the mean values without four-phonon scattering, with one isotope of each element and in grains, but is held at 0.24 W/(m K).", "By the fitted force constants, the lowest optical mode at Γ is 63 cm⁻¹, moving the atoms mostly along a, with 76% of its kinetic energy on Cu (71% on Cu2) and 22% on S (10% on S2 and 10% on S1); and the lowest mode of the waves that double the cell, at q = (0, 1/2, 0), is 51 cm⁻¹, moving the atoms mostly along a, with 57% of its kinetic energy on Cu (38% on Cu2 and 19% on Cu1), 26% on S (12% on S3) and 17% on As.", "At 600 K its phonons are strongly damped. Heat then also shifts their frequencies, which is left out, and can change the value by a third or more.", "A separate calculation of its harmonic spectrum, by frozen waves, found no imaginary mode at its own wavevectors."]}, "run_times": {"this_property": ["Drawing of randomly displaced supercells: 2 s on 4 vCPUs (Intel Xeon).", "r²SCAN single point, 90 runs: from 29 s (48 atoms, 24 k-points) to 2.7 min (80 atoms, 36 k-points) on 16 vCPUs (AMD EPYC), summing to 89 min.", "phono3py and FourPhonon, phonon Boltzmann transport with three-phonon scattering and randomly sampled four-phonon processes, after a fit of force constants to given forces (16 atoms, 441 three-phonon q-points): 3.2 min on 16 vCPUs (Intel Xeon).", "Together these used 24 vCPU-hours."]}}